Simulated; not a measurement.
{"formula": "Sb4Se3S3", "space_group": "P2_1/m", "property": "shifts of the vibrations at Γ with pressure", "method": {"name": "harmonic modes at Γ, from force constants by displacements in r²SCAN+rVV10, in cells with 2% less and more volume, with the shape and atoms relaxed", "program": "The DFT code, with our own scripts for the modes and their slopes", "known_error": "In our tests on 14 insulators without moments, half of 62 measured slopes, all under 10 cm⁻¹ per GPa, were met within 0.4, and nine in ten within 1.1."}, "notes": ["A Grüneisen parameter is −d ln ν/d ln V, and a slope is that times the frequency over the bulk modulus, both at zero pressure and 0 K.", "Under 50 cm⁻¹ neither a Grüneisen parameter nor a slope counts as a value, since a small error in the forces can change them much.", "In our tests, two codes' Grüneisen parameters differed by up to 0.15 for lines above 170 cm⁻¹, and mostly by up to 0.4 for those from 90 to 150, and none under 90 was compared. For a line near 90 cm⁻¹ that pressure softens fast, they were −5.9 and −4.4.", "Polar modes are taken at their transverse frequencies.", "The cell's angles change too, so the axes' changes needn't add up to the volume's.", "The values leave out spin–orbit coupling.", "The remaining notes are on the crystal's structure and ground state.", "Without spin–orbit coupling, a narrow gap in r²SCAN+rVV10 of a compound of Sb, Te, Hg or Tl can be too wide as well as too narrow."], "caution": "Some of these results are doubtful; see the notes after them.", "values": {"highest_mode_slope_cm-1_per_GPa": -3.4, "highest_mode_gruneisen_parameter": -0.26, "least_gruneisen_parameter_of_modes_from_50_cm-1": -0.32, "modes": [{"frequency_cm-1": 19, "symmetry": "Au", "allowed_in": "infrared", "gruneisen_parameter": null, "slope_cm-1_per_GPa": null, "kinetic_energy_and_motion": "Sb 67%, Se 23%"}, {"frequency_cm-1": 31, "symmetry": "Bu", "allowed_in": "infrared", "gruneisen_parameter": null, "slope_cm-1_per_GPa": null, "kinetic_energy_and_motion": "Sb 60%, Se 29%"}, {"frequency_cm-1": 38, "symmetry": "Bu", "allowed_in": "infrared", "gruneisen_parameter": null, "slope_cm-1_per_GPa": null, "kinetic_energy_and_motion": "Sb 63%, Se 22%, S 15%"}, {"frequency_cm-1": 41, "symmetry": "Bg", "allowed_in": "Raman", "gruneisen_parameter": null, "slope_cm-1_per_GPa": null, "kinetic_energy_and_motion": "Sb 90%"}, {"frequency_cm-1": 42, "symmetry": "Bg", "allowed_in": "Raman", "gruneisen_parameter": null, "slope_cm-1_per_GPa": null, "kinetic_energy_and_motion": "Sb 88%"}, {"frequency_cm-1": 44, "symmetry": "Ag", "allowed_in": "Raman", "gruneisen_parameter": null, "slope_cm-1_per_GPa": null, "kinetic_energy_and_motion": "Sb 73%, Se 23%"}, {"frequency_cm-1": 46, "symmetry": "Ag", "allowed_in": "Raman", "gruneisen_parameter": null, "slope_cm-1_per_GPa": null, "kinetic_energy_and_motion": "Sb 75%, Se 23%"}, {"frequency_cm-1": 50, "symmetry": "Au", "allowed_in": "infrared", "gruneisen_parameter": null, "slope_cm-1_per_GPa": null, "kinetic_energy_and_motion": "Sb 80%, Se 19%"}, {"frequency_cm-1": 51, "symmetry": "Au", "allowed_in": "infrared", "gruneisen_parameter": 1.4, "slope_cm-1_per_GPa": 2.9, "kinetic_energy_and_motion": "Sb 91%"}, {"frequency_cm-1": 54, "symmetry": "Bg", "allowed_in": "Raman", "gruneisen_parameter": 1.4, "slope_cm-1_per_GPa": 3.2, "kinetic_energy_and_motion": "Sb 74%, Se 26%"}, {"frequency_cm-1": 54, "symmetry": "Bu", "allowed_in": "infrared", "gruneisen_parameter": 1.1, "slope_cm-1_per_GPa": 2.4, "kinetic_energy_and_motion": "Sb 53%, Se 37%"}, {"frequency_cm-1": 58, "symmetry": "Bg", "allowed_in": "Raman", "gruneisen_parameter": 1.1, "slope_cm-1_per_GPa": 2.8, "kinetic_energy_and_motion": "Sb 90%"}, {"frequency_cm-1": 58, "symmetry": "Bu", "allowed_in": "infrared", "gruneisen_parameter": 3.2, "slope_cm-1_per_GPa": 7.7, "kinetic_energy_and_motion": "Sb 57%, Se 23%, S 20%"}, {"frequency_cm-1": 65, "symmetry": "Ag", "allowed_in": "Raman", "gruneisen_parameter": 1.2, "slope_cm-1_per_GPa": 3.1, "kinetic_energy_and_motion": "Sb 66%, Se 30%"}, {"frequency_cm-1": 66, "symmetry": "Bu", "allowed_in": "infrared", "gruneisen_parameter": 1.1, "slope_cm-1_per_GPa": 2.9, "kinetic_energy_and_motion": "Sb 74%"}, {"frequency_cm-1": 71, "symmetry": "Bu", "allowed_in": "infrared", "gruneisen_parameter": 0.1, "slope_cm-1_per_GPa": 0.2, "kinetic_energy_and_motion": "Sb 67%, Se 18%"}, {"frequency_cm-1": 78, "symmetry": "Ag", "allowed_in": "Raman", "gruneisen_parameter": 1.9, "slope_cm-1_per_GPa": 6.0, "kinetic_energy_and_motion": "Sb 61%, Se 33%"}, {"frequency_cm-1": 89, "symmetry": "Ag", "allowed_in": "Raman", "gruneisen_parameter": 0.7, "slope_cm-1_per_GPa": 2.7, "kinetic_energy_and_motion": "Sb 66%, Se 30%"}, {"frequency_cm-1": 94, "symmetry": "Au", "allowed_in": "infrared", "gruneisen_parameter": 0.8, "slope_cm-1_per_GPa": 3.0, "kinetic_energy_and_motion": "Se 46%, Sb 33%, S 21%"}, {"frequency_cm-1": 97, "symmetry": "Bu", "allowed_in": "infrared", "gruneisen_parameter": 1.2, "slope_cm-1_per_GPa": 4.9, "kinetic_energy_and_motion": "Se 51%, Sb 43%"}, {"frequency_cm-1": 101, "symmetry": "Ag", "allowed_in": "Raman", "gruneisen_parameter": 1.5, "slope_cm-1_per_GPa": 6.2, "kinetic_energy_and_motion": "Sb 66%, Se 28%"}, {"frequency_cm-1": 102, "symmetry": "Au", "allowed_in": "infrared", "gruneisen_parameter": 1.2, "slope_cm-1_per_GPa": 4.9, "kinetic_energy_and_motion": "Se 52%, Sb 29%, S 19%"}, {"frequency_cm-1": 104, "symmetry": "Ag", "allowed_in": "Raman", "gruneisen_parameter": 2.0, "slope_cm-1_per_GPa": 8.6, "kinetic_energy_and_motion": "Se 84%"}, {"frequency_cm-1": 115, "symmetry": "Ag", "allowed_in": "Raman", "gruneisen_parameter": 0.2, "slope_cm-1_per_GPa": 1.0, "kinetic_energy_and_motion": "Sb 81%"}, {"frequency_cm-1": 119, "symmetry": "Ag", "allowed_in": "Raman", "gruneisen_parameter": 0.7, "slope_cm-1_per_GPa": 3.4, "kinetic_energy_and_motion": "Sb 71%, Se 17%"}, {"frequency_cm-1": 122, "symmetry": "Bu", "allowed_in": "infrared", "gruneisen_parameter": 1.0, "slope_cm-1_per_GPa": 4.8, "kinetic_energy_and_motion": "S 59%, Sb 39%"}, {"frequency_cm-1": 129, "symmetry": "Bg", "allowed_in": "Raman", "gruneisen_parameter": 0.5, "slope_cm-1_per_GPa": 2.8, "kinetic_energy_and_motion": "Se 87%"}, {"frequency_cm-1": 132, "symmetry": "Bg", "allowed_in": "Raman", "gruneisen_parameter": 0.7, "slope_cm-1_per_GPa": 3.6, "kinetic_energy_and_motion": "Se 87%"}, {"frequency_cm-1": 150, "symmetry": "Ag", "allowed_in": "Raman", "gruneisen_parameter": 0.9, "slope_cm-1_per_GPa": 5.5, "kinetic_energy_and_motion": "S 63%, Sb 21%, Se 16%"}, {"frequency_cm-1": 152, "symmetry": "Au", "allowed_in": "infrared", "gruneisen_parameter": 0.3, "slope_cm-1_per_GPa": 2.1, "kinetic_energy_and_motion": "Se 64%, Sb 21%, S 15%"}, {"frequency_cm-1": 160, "symmetry": "Bg", "allowed_in": "Raman", "gruneisen_parameter": 0.1, "slope_cm-1_per_GPa": 0.7, "kinetic_energy_and_motion": "Se 70%, Sb 26%"}, {"frequency_cm-1": 161, "symmetry": "Au", "allowed_in": "infrared", "gruneisen_parameter": 0.5, "slope_cm-1_per_GPa": 3.4, "kinetic_energy_and_motion": "S 67%, Se 32%; stretches Sb–S"}, {"frequency_cm-1": 163, "symmetry": "Ag", "allowed_in": "Raman", "gruneisen_parameter": 0.5, "slope_cm-1_per_GPa": 3.1, "kinetic_energy_and_motion": "Se 49%, S 36%, Sb 15%"}, {"frequency_cm-1": 164, "symmetry": "Bu", "allowed_in": "infrared", "gruneisen_parameter": -0.2, "slope_cm-1_per_GPa": -1.7, "kinetic_energy_and_motion": "Se 65%, S 22%"}, {"frequency_cm-1": 167, "symmetry": "Ag", "allowed_in": "Raman", "gruneisen_parameter": 0.6, "slope_cm-1_per_GPa": 3.9, "kinetic_energy_and_motion": "S 45%, Se 40%, Sb 16%"}, {"frequency_cm-1": 173, "symmetry": "Bu", "allowed_in": "infrared", "gruneisen_parameter": 0.26, "slope_cm-1_per_GPa": 1.9, "kinetic_energy_and_motion": "Se 52%, S 40%"}, {"frequency_cm-1": 174, "symmetry": "Bu", "allowed_in": "infrared", "gruneisen_parameter": 0.6, "slope_cm-1_per_GPa": 4.3, "kinetic_energy_and_motion": "Se 69%, Sb 18%"}, {"frequency_cm-1": 175, "symmetry": "Au", "allowed_in": "infrared", "gruneisen_parameter": 0.57, "slope_cm-1_per_GPa": 4.1, "kinetic_energy_and_motion": "S 60%, Se 33%"}, {"frequency_cm-1": 182, "symmetry": "Bu", "allowed_in": "infrared", "gruneisen_parameter": 0.18, "slope_cm-1_per_GPa": 1.4, "kinetic_energy_and_motion": "Se 72%, S 16%"}, {"frequency_cm-1": 185, "symmetry": "Ag", "allowed_in": "Raman", "gruneisen_parameter": 0.15, "slope_cm-1_per_GPa": 1.2, "kinetic_energy_and_motion": "Se 56%, Sb 38%"}, {"frequency_cm-1": 186, "symmetry": "Bg", "allowed_in": "Raman", "gruneisen_parameter": 0.27, "slope_cm-1_per_GPa": 2.0, "kinetic_energy_and_motion": "S 97%; stretches Sb–S"}, {"frequency_cm-1": 193, "symmetry": "Bg", "allowed_in": "Raman", "gruneisen_parameter": 0.49, "slope_cm-1_per_GPa": 3.9, "kinetic_energy_and_motion": "S 94%; stretches Sb–S"}, {"frequency_cm-1": 193, "symmetry": "Ag", "allowed_in": "Raman", "gruneisen_parameter": 0.48, "slope_cm-1_per_GPa": 3.9, "kinetic_energy_and_motion": "Se 41%, Sb 30%, S 29%"}, {"frequency_cm-1": 207, "symmetry": "Bu", "allowed_in": "infrared", "gruneisen_parameter": -0.03, "slope_cm-1_per_GPa": -0.3, "kinetic_energy_and_motion": "Sb 44%, S 29%, Se 26%"}, {"frequency_cm-1": 211, "symmetry": "Ag", "allowed_in": "Raman", "gruneisen_parameter": -0.06, "slope_cm-1_per_GPa": -0.5, "kinetic_energy_and_motion": "Se 49%, Sb 35%, S 15%"}, {"frequency_cm-1": 217, "symmetry": "Bu", "allowed_in": "infrared", "gruneisen_parameter": 0.19, "slope_cm-1_per_GPa": 1.7, "kinetic_energy_and_motion": "S 47%, Sb 41%; stretches Sb–S"}, {"frequency_cm-1": 217, "symmetry": "Au", "allowed_in": "infrared", "gruneisen_parameter": 0.41, "slope_cm-1_per_GPa": 3.7, "kinetic_energy_and_motion": "S 89%; stretches Sb–S"}, {"frequency_cm-1": 220, "symmetry": "Ag", "allowed_in": "Raman", "gruneisen_parameter": 0.03, "slope_cm-1_per_GPa": 0.3, "kinetic_energy_and_motion": "S 46%, Se 38%, Sb 15%"}, {"frequency_cm-1": 223, "symmetry": "Ag", "allowed_in": "Raman", "gruneisen_parameter": 0.1, "slope_cm-1_per_GPa": 0.9, "kinetic_energy_and_motion": "S 56%, Se 33%"}, {"frequency_cm-1": 229, "symmetry": "Bg", "allowed_in": "Raman", "gruneisen_parameter": 0.53, "slope_cm-1_per_GPa": 5.0, "kinetic_energy_and_motion": "S 92%; stretches Sb–S"}, {"frequency_cm-1": 229, "symmetry": "Bu", "allowed_in": "infrared", "gruneisen_parameter": 0.08, "slope_cm-1_per_GPa": 0.8, "kinetic_energy_and_motion": "Se 47%, Sb 31%, S 22%"}, {"frequency_cm-1": 286, "symmetry": "Ag", "allowed_in": "Raman", "gruneisen_parameter": -0.13, "slope_cm-1_per_GPa": -1.5, "kinetic_energy_and_motion": "S 82%, Sb 18%; stretches Sb–S"}, {"frequency_cm-1": 296, "symmetry": "Bu", "allowed_in": "infrared", "gruneisen_parameter": -0.04, "slope_cm-1_per_GPa": -0.5, "kinetic_energy_and_motion": "S 81%, Sb 17%; stretches Sb–S"}, {"frequency_cm-1": 311, "symmetry": "Ag", "allowed_in": "Raman", "gruneisen_parameter": -0.24, "slope_cm-1_per_GPa": -3.1, "kinetic_energy_and_motion": "S 86%; stretches Sb–S"}, {"frequency_cm-1": 315, "symmetry": "Ag", "allowed_in": "Raman", "gruneisen_parameter": -0.21, "slope_cm-1_per_GPa": -2.8, "kinetic_energy_and_motion": "S 86%; stretches Sb–S"}, {"frequency_cm-1": 319, "symmetry": "Bu", "allowed_in": "infrared", "gruneisen_parameter": -0.32, "slope_cm-1_per_GPa": -4.2, "kinetic_energy_and_motion": "S 78%, Sb 21%; stretches Sb–S"}, {"frequency_cm-1": 323, "symmetry": "Bu", "allowed_in": "infrared", "gruneisen_parameter": -0.26, "slope_cm-1_per_GPa": -3.4, "kinetic_energy_and_motion": "S 77%, Sb 21%; stretches Sb–S"}], "bulk_modulus_GPa": 24, "percent_change_of_axes_for_1_percent_of_volume": {"a": 0.31, "b": 0.07, "c": 0.62}}, "structure": {"cell": {"a": 11.366, "b": 3.913, "c": 11.876, "beta": 91}, "sites": [["Sb", "2e", 0.0246, 0.25, 0.3555], ["Sb", "2e", 0.4655, 0.25, 0.858], ["Sb", "2e", 0.6762, 0.25, 0.5312], ["Sb", "2e", 0.8296, 0.25, 0.0269], ["Se", "2e", 0.443, 0.25, 0.3698], ["Se", "2e", 0.697, 0.25, 0.2094], ["Se", "2e", 0.817, 0.25, 0.7128], ["S", "2e", 0.0586, 0.25, 0.8836], ["S", "2e", 0.1237, 0.25, 0.5415], ["S", "2e", 0.3784, 0.25, 0.0462]], "relaxed_in": "r²SCAN+rVV10", "starting_structure": "an ordered model of a disordered alloy, made by putting other elements into a structure from the Materials Project or the Crystallography Open Database and relaxing it with the learned potential PET-OMat"}, "ground_state": {"method": "r²SCAN+rVV10", "program": "dft", "energy_above_hull_meV_per_atom": 1, "magnetic_order": "none"}, "notes_on_the_results": {"notes": ["The lowest frequency is too near zero to tell whether the crystal would distort, since for such a vibration a real one under 20 cm⁻¹ can't be told from an imaginary one.", "A separate calculation of its harmonic spectrum, by frozen waves, found no imaginary mode at its own wavevectors."]}, "run_times": {"this_property": ["r²SCAN+rVV10 relaxation in a fixed cell, 7 runs (20 atoms, 84 k-points): from 12 s (1 step) to 49 s (7 steps) on 16 vCPUs (AMD EPYC), summing to 3.7 min.", "r²SCAN+rVV10 finite-difference Γ-point phonons with their ground state, 4 runs (20 atoms): from 6.5 min (48 k-points) to 20 min (162 k-points) on 16 vCPUs (AMD EPYC), summing to 62 min.", "Together these used 18 vCPU-hours."]}}